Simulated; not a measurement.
{"formula": "Hf2ON2", "space_group": "P1", "property": "orbital make-up of the electronic states", "method": {"name": "r²SCAN, with Löwdin's projections of the states", "program": "our DFT code", "known_error": "In our tests on 61 crystals, our DFT code and VASP agreed within 0.05 eV on a centre and 1 point on a share nine times in ten, but another choice of orbitals often changes a share by 10 to 60% of itself, and typically moves a centre by 0.1 eV, or by 0.3 for an early metal's d and 0.7 for a metal's p."}, "notes": ["Our DFT code projects the states on free atoms' orbitals, made orthogonal by Löwdin's method, and our own script averages over energy, so counts and shares are approximate.", "A shell's centre is the mean energy of the middle 80% of its filled states, over all its element's atoms, and its marks are the means around their 10% and 90% points. Its count includes its share of the bonds, so a formally empty shell has one too.", "What a shell has below the lowest energy that is counted, as in the 2s bands of N, O and F, is left out, so its count can be short.", "Energies are from the valence-band top, and states are counted down to −12 eV. A shell may have gaps between its marks, so its centre is a mean and needn't be a level. Weight in a distant band can pull a mark far out, and the centre too.", "The shares of the highest filled and the lowest empty state are means over any states that are degenerate with them. Those within 0.3 eV can differ, since a flatter band nearby can outweigh that state.", "The rest of the states lies in shells that aren't named, such as most elements' outer s, or in no orbital, as between the atoms. Most metals' empty p shells aren't projected on, so their neighbours' counts and shares take in part of that weight.", "These states are calculated without spin–orbit coupling, which would split Hf 5d.", "The remaining notes are on the crystal's structure and ground state.", "The gap in r²SCAN is typically 20 to 30% too narrow, by our tests."], "values": {"filled_shells": {"Hf 5d": {"electrons_per_atom": 1.9, "centre_eV": -3.28, "lower_mark_eV": -5.2, "upper_mark_eV": -1.2}, "O 2p": {"electrons_per_atom": 5.0, "centre_eV": -4.02, "lower_mark_eV": -5.3, "upper_mark_eV": -1.5}, "N 2p": {"electrons_per_atom": 4.2, "centre_eV": -2.13, "lower_mark_eV": -4.2, "upper_mark_eV": -0.5}}, "shares_within_0.3_eV_of_the_valence_band_top_percent": {"N 2p": 78, "Hf 5d": 10, "O 2p": 8, "the rest": 5}, "shares_within_0.3_eV_of_the_conduction_band_bottom_percent": {"Hf 5d": 89, "N 2p": 6, "O 2p": 2, "the rest": 3}, "shares_of_the_highest_filled_state_percent": {"N 2p": 77, "O 2p": 11, "Hf 5d": 9, "the rest": 4}, "shares_of_the_lowest_empty_state_percent": {"Hf 5d": 92, "N 2p": 5, "O 2p": 2, "the rest": 2}}, "structure": {"cell": {"a": 8.68, "b": 8.699, "c": 8.702, "alpha": 109.4, "beta": 109.34, "gamma": 109.38}, "sites": [["Hf", "1a", 0, 0, 0], ["Hf", "1a", 0.0036, 0.5007, 0.494], ["Hf", "1a", 0.0397, 0.7189, 0.2423], ["Hf", "1a", 0.2177, 0.1825, 0.4525], ["Hf", "1a", 0.2495, 0.4742, 0.2205], ["Hf", "1a", 0.2624, 0.9663, 0.7083], ["Hf", "1a", 0.294, 0.761, 0.9692], ["Hf", "1a", 0.476, 0.2223, 0.1853], ["Hf", "1a", 0.5005, 0.9336, 0.4255], ["Hf", "1a", 0.5063, 0.4326, 0.9249], ["Hf", "1a", 0.534, 0.7139, 0.738], ["Hf", "1a", 0.7168, 0.6862, 0.4696], ["Hf", "1a", 0.7432, 0.4668, 0.7085], ["Hf", "1a", 0.7635, 0.9787, 0.2288], ["Hf", "1a", 0.7805, 0.2615, 0.961], ["Hf", "1a", 0.9569, 0.2112, 0.6705], ["O", "1a", 0.0237, 0.2269, 0.9377], ["O", "1a", 0.0252, 0.5035, 0.7599], ["O", "1a", 0.2002, 0.9518, 0.9351], ["O", "1a", 0.2138, 0.2047, 0.7316], ["O", "1a", 0.4893, 0.4854, 0.1729], ["O", "1a", 0.5147, 0.6969, 0.9882], ["O", "1a", 0.741, 0.0038, 0.9723], ["O", "1a", 0.982, 0.7464, 0.477], ["N", "1a", 0.0125, 0.4565, 0.2463], ["N", "1a", 0.2355, 0.6893, 0.1577], ["N", "1a", 0.2657, 0.2399, 0.2521], ["N", "1a", 0.2856, 0.7319, 0.7046], ["N", "1a", 0.296, 0.9809, 0.4868], ["N", "1a", 0.4753, 0.4363, 0.6694], ["N", "1a", 0.4766, 0.7018, 0.481], ["N", "1a", 0.5204, 0.1942, 0.9482], ["N", "1a", 0.5222, 0.0109, 0.2169], ["N", "1a", 0.7103, 0.1982, 0.6795], ["N", "1a", 0.7208, 0.4272, 0.4374], ["N", "1a", 0.7683, 0.9333, 0.4506], ["N", "1a", 0.7819, 0.5153, 0.9843], ["N", "1a", 0.8014, 0.7451, 0.7474], ["N", "1a", 0.9744, 0.921, 0.1943], ["N", "1a", 0.9922, 0.2426, 0.4457]], "relaxed_in": "r²SCAN", "starting_structure": "a calculated one from the Materials Project"}, "ground_state": {"method": "r²SCAN", "program": "our DFT code", "energy_above_hull_meV_per_atom": 0, "magnetic_order": "none"}, "run_times": {"this_property": ["Our DFT code, r²SCAN single point with density of states (40 atoms, 4×4×4 k-mesh, 8×8×8 k-mesh for the density of states): 18 min on 16 vCPUs (AMD EPYC)."]}}